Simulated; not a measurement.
{"formula": "Ba3P4", "space_group": "Fdd2", "property": "effective masses", "method": {"name": "r²SCAN+rVV10 without spin–orbit coupling or phonons, as the bare bands' conductivity masses, averaged over each edge's carriers at 300 K", "program": "The DFT code and BoltzTraP2 26.3.1"}, "notes": ["A carrier's mass is the harmonic mean over directions.", "The distance to the next band is the least at one k-point, among the states within 0.1 eV of the edge."], "caution": "Some of these results are doubtful; see the notes after them.", "values": {"electron_mass_mₑ": 0.81, "electron_masses_by_direction_mₑ": {"along a": 0.59, "along b": 0.86, "along c": 1.2}, "electron_density_of_states_mass_mₑ": 0.87, "effective_density_of_conduction_states_at_300_K_per_cm3": 2e+19, "conduction_bottom_at": "Γ", "distance_to_the_next_conduction_band_eV": 0.0, "hole_mass_mₑ": 0.96, "hole_masses_by_direction_mₑ": {"along b": 0.86, "along c": 0.98, "along a": 1.1}, "hole_density_of_states_mass_mₑ": 0.91, "effective_density_of_valence_states_at_300_K_per_cm3": 2.2e+19, "valence_top_at": "Γ", "distance_to_the_next_valence_band_eV": 0.21}, "structure": {"cell": {"a": 14.834, "b": 18.187, "c": 6.189}, "sites": [["Ba", "8a", 0, 0, 0], ["Ba", "16b", 0.0054, 0.1692, 0.4922], ["P", "16b", 0.0779, 0.4968, 0.0066], ["P", "16b", 0.097, 0.173, 0.9801]], "relaxed_in": "r²SCAN+rVV10", "starting_structure": "a measured one from the Crystallography Open Database"}, "ground_state": {"method": "r²SCAN+rVV10", "program": "dft", "energy_above_hull_meV_per_atom": 0, "magnetic_order": "none"}, "notes_on_the_results": {"notes": ["The gap of these bands, 0.65 eV, is well under HSE06's with spin–orbit coupling, 1.09, so their edges may be other states than the real ones, or have other shapes.", "The remaining notes are on the crystal's structure and ground state.", "At its size, the gap in r²SCAN+rVV10 is typically 20 to 40% too narrow, by our tests, and can be under half the real one."], "on_the_method": {"known_error": "These bands' gap is far from HSE06's, which our tests don't cover, and a light band's mass can then be off by a factor of two or more."}}, "run_times": {"this_property": ["r²SCAN+rVV10 single point with band energies, 6 runs (14 atoms, 75 k-points): from 20 s (bands at 14 k-points) to 97 s (bands at 320 k-points) on 16 vCPUs (AMD EPYC), summing to 5.5 min.", "BoltzTraP2, band interpolation and Boltzmann transport (14 atoms, 6 bands, 453 irreducible k-points): 9 s on 4 vCPUs (Intel Xeon).", "Together these used 89 vCPU-minutes."]}}